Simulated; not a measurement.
{"formula": "SnVO2", "space_group": "R-3m", "property": "surface energy and work function", "of": {"face": "(1 0 -1 1)", "terminations": ["Sn, with O at 0.29 Å beneath it as cut", "O, with V at 1.01 Å beneath it as cut"]}, "method": {"name": "r²SCAN on a slab", "program": "dft", "known_error": "In our r²SCAN tests on four faces of Fe and Ni, work functions were 0.25 to 1.0 eV too low, and Fe's mean surface energy matched measurement; other magnets' are untested."}, "notes": ["The slab was started in the crystal's magnetic order, and no other was tried at the face.", "The surface stress is rough: in our test on one face of a metal, it went from 0.8 to 1.9 N/m with the mesh and the thickness.", "The moments are sizes, for each element's outermost atoms, however deep those lie. Each is within a sphere whose radius is about 0.4 of its atom's shortest bond, so a change in that bond at the face changes the value by that alone.", "The cut breaks 9.7 V–O (2.02 Å), 4.8 Sn–O (2.29 Å) and 4.8 Sn–Sn (3.02 Å) bonds per nm², for the two new faces together.", "The slab's two sides differ, so its energy and stress are their means, and any pair of numbers is in the order of the terminations.", "The slab's atoms weren't shaken in DFT, so any distortion that orders the orbitals at the face may have been missed. In our tests with a U on six faces whose ions have a choice of orbitals, shaking lowered two surface energies, by 12 and 23%.", "The slab is bare and stoichiometric. A learned potential (PET-OMat) chose its cut and starting positions, from which r²SCAN relaxed it, with its middle held. A reconstruction may have been missed, and no other thickness was tried.", "The values leave out spin–orbit coupling.", "The remaining notes are on the crystal's structure and ground state.", "Without a U, r²SCAN can turn an insulating oxide or halide with moments into a metal.", "r²SCAN can give a metal moments that are too large, or that the real one lacks, and can choose the wrong order."], "caution": "Some of these results are doubtful; see the notes after them.", "values": {"mean_surface_energy_J_per_m2": 0.81, "work_function_eV": [3.74, 4.73], "mean_tensile_surface_stress_averaged_over_directions_N_per_m": 1.4, "outer_atoms_move_out_from_slab_middle_A": [{"Sn": 0.45}, {"O": -0.22}], "moment_within_spheres_of_topmost_atoms_μB": [{"V": 1.44}, {"V": {"least": 0.6, "greatest": 1.41}}], "their_moment_within_spheres_in_the_crystal_μB": [{"V": 1.5}, {"V": 1.5}]}, "structure": {"cell": {"a": 3.074, "c": 19.841}, "sites": [["Sn", "3a", 0, 0, 0], ["V", "3b", 0, 0, 0.5], ["O", "6c", 0, 0, 0.1157]], "relaxed_in": "r²SCAN", "starting_structure": "a calculated one from the Alexandria database", "slab": {"atoms": 32, "thickness_A": 10.5, "surface_cell": {"a": 6.2, "b": 6.83, "gamma": 77.3}}}, "ground_state": {"method": "r²SCAN", "program": "dft", "energy_above_hull_meV_per_atom": 133, "magnetic_order": "antiferromagnetic", "kind_of_order_is_decided_in_this_method": false}, "notes_on_the_results": {"notes": ["In r²SCAN+U (U = 1 eV on V) the crystal is a metal. Here it's relaxed and cut without the U, which our slabs keep only for closed shells, or for magnets with a clear gap. The slab's d or f electrons may still have settled in other orbitals than the crystal's, which isn't checked directly.", "Another cut of this face gives 0.75 J/m².", "The remaining notes are on the crystal's structure and ground state.", "The magnetic order is undecided, since the lowest states are too close to rank with confidence.", "In its magnetic order, a distortion strains the crystal by up to 2.0% and shifts atoms by up to 0.02 Å, which is averaged out in the structure that is given."]}, "run_times": {"this_property": ["The learned potential PET-OMat, first guess at the structure, which DFT may not use (8 atoms): 16 s on 4 vCPUs (Intel Xeon).", "The learned potential PET-OMat, screening and relaxations of candidate slabs, 3 runs (at most 96 atoms): from 28 s (1 face) to 2.5 min (12 faces) on 16 vCPUs (Intel Xeon), summing to 3.8 min.", "r²SCAN relaxation in a fixed cell, 4 runs (spin-polarised, cell with vacuum): from 2.0 min (24 atoms, 72 k-points, 6 steps) to 17 min (64 atoms, 18 k-points, 14 steps) on 16 vCPUs (AMD EPYC), summing to 29 min.", "r²SCAN single point, 8 runs (spin-polarised): from 21 s (8 atoms, 1,872 k-points) to 9.0 min (64 atoms, 40 k-points, cell with vacuum) on 16 vCPUs (AMD EPYC), summing to 22 min.", "Together these used 15 vCPU-hours.", "These runs were for 4 cuts of its faces together."]}}